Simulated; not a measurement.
{"formula": "Na3CeBi3Se8", "space_group": "R-3m", "property": "electric field gradients and quadrupole couplings", "method": {"name": "r²SCAN+rVV10", "program": "dft", "known_error": "In our tests on 74 crystals, 83 quadrupole couplings of various elements lay typically 10% from the measured ones, and within 25% four times in five, though small ones can be far off."}, "notes": ["The gradients are for atoms at rest. Vzz is the tensor's principal value of largest size. A coupling is the size of eQVzz/h, for the isotope's tabulated quadrupole moment Q (Stone, IAEA, INDC(NDS)-0833, 2021, and for Bi arXiv:2503.19488). A site's number counts its element's sites in the structure's order. The gradients are calculated with harder PAW data than usual, which can change the gradients at elements other than Bi by about a tenth.", "Spin–orbit coupling is left out, which can move the gradients at and beside Ce and Bi. In our tests it moved some heavy elements' by next to nothing, and Bi's in Bi₂Se₃ by over half.", "The remaining notes are on the crystal's structure and ground state.", "r²SCAN leaves the 4f electron of trivalent Ce at the Fermi level, which can make an insulator a metal. A partly filled 4f shell has several states in r²SCAN, and a calculation can end in one that is up to 0.1 eV per atom above the lowest."], "caution": "Some of these results are doubtful; see the notes after them.", "structure": {"cell": {"a": 8.362, "c": 20.835}, "sites": [["Na", "9d", 0.5, 0, 0.5], ["Ce", "3a", 0, 0, 0], ["Bi", "9e", 0.5, 0, 0], ["Se", "6c", 0, 0, 0.2521], ["Se", "18h", 0.1629, 0.8371, 0.0781]], "relaxed_in": "r²SCAN+rVV10", "starting_structure": "a calculated one from the Alexandria database"}, "values": {"sites": {"Na": {"Vzz_1e21_V_per_m2": -0.096, "asymmetry": 0.8, "isotope": "23Na", "quadrupole_coupling_size_MHz": 0.242, "highest_NQR_line_MHz": 0.134}, "Ce": {"Vzz_1e21_V_per_m2": 3.03, "asymmetry": 0.0}, "Bi": {"Vzz_1e21_V_per_m2": -4.22, "asymmetry": 0.71, "Vzz_axis": "at 51° to its shortest bond (to Se)", "isotope": "209Bi", "quadrupole_coupling_size_MHz": 43.0, "highest_NQR_line_MHz": 6.87}, "Se1": {"Vzz_1e21_V_per_m2": -0.19, "asymmetry": 0.0}, "Se2": {"Vzz_1e21_V_per_m2": -15.0, "asymmetry": 0.03}}}, "ground_state": {"method": "r²SCAN+rVV10", "program": "dft", "energy_above_hull_meV_per_atom": 40, "magnetic_order": "none"}, "notes_on_the_results": {"notes": ["By Löwdin's projections, Bi's p orbital along the axis of Vzz holds 0.75 electrons, and the two across it 0.74 each on average. These counts move charge from anions to cations, so they compare only between sites with like neighbours, and to about 0.03 electron. In our tests an imbalance of under 0.2 electron followed the gradient poorly.", "Where the asymmetry is near 1, Vzz's sign and axis say little.", "The remaining notes are on the crystal's structure and ground state.", "Spin–orbit coupling narrows the gap in r²SCAN+rVV10 little, if at all. In our tests on such compounds of Pb, Bi or Po, that gap was typically 20 to 30% narrower than HSE06's, which may itself be too wide.", "Its Ce comes out tetravalent, with no moment, which is doubtful in a compound without N, O, F or Cl: in our tests Ce was trivalent in all 30 such compounds that had a gap and a measured structure, though most of their formulas ask for that. So the real crystal, if it exists, may have moments on Ce, and then a narrower gap or none, whatever the method's usual error."]}, "run_times": {"this_property": ["r²SCAN+rVV10 single point with electric field gradients (15 atoms, 98 k-points, 800 eV cutoff): 4.3 min on 4 vCPUs (Intel Xeon).", "r²SCAN+rVV10 single point (15 atoms, 98 k-points): 72 s on 4 vCPUs (Intel Xeon).", "Together these used 22 vCPU-minutes."]}}